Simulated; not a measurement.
{"formula": "NaTi2I6", "space_group": "C2", "property": "orbital make-up of the electronic states", "method": {"name": "r²SCAN+U+rVV10 (U = 1.4 eV on Ti), with Löwdin's projections of the states", "program": "our DFT code", "known_error": "In our tests on eleven compounds of Cr to Ni, VASP's U, which acts on other orbitals than our DFT code's, gave the d states 1 to 9 points more of the valence edge, in one made the lowest empty state another band's, and moved the d states' centre up by up to 0.4 eV and the anion's p down by up to 0.6 in the five where those were compared, while another choice of orbitals often changes a share by 10 to 60% of itself."}, "notes": ["Our DFT code projects the states on free atoms' orbitals, made orthogonal by Löwdin's method, and our own script averages over energy, so counts and shares are approximate.", "A shell's centre is the mean energy of the middle 80% of its filled states, over all its element's atoms, and its marks are the means around their 10% and 90% points. Its count includes its share of the bonds, so a formally empty shell has one too.", "Energies are from the valence-band top, and states are counted down to −17 eV. A shell may have gaps between its marks, so its centre is a mean and needn't be a level. Weight in a distant band can pull a mark far out, and the centre too.", "The U lowers the filled states of the shell that it acts on and raises the empty ones, so these figures depend on its size.", "The shares of the highest filled and the lowest empty state are means over any states that are degenerate with them. Those within 0.3 eV can differ, since a flatter band nearby can outweigh that state.", "The rest of the states lies in shells that aren't named, such as most elements' outer s, or in no orbital, as between the atoms. Most metals' empty p shells aren't projected on, so their neighbours' counts and shares take in part of that weight.", "These states are calculated without spin–orbit coupling, which would split I 5p.", "The remaining notes are on the crystal's structure and ground state.", "The crystal's structure is within 0.1 Å of space group P312.", "In our tests on five chlorides and bromides, the gap in r²SCAN with a U was up to 1.5 eV too narrow.", "r²SCAN+U+rVV10 can choose the wrong magnetic order, or give one to a crystal that really has none.", "With a U, an order of the d orbitals can distort a crystal far more than it really does."], "caution": "The crystal's structure or ground state is in some doubt; see the notes after the results.", "values": {"filled_shells": {"Ti 3d": {"electrons_per_atom": 2.6, "centre_eV": -1.84, "lower_mark_eV": -4.5, "upper_mark_eV": -0.1}, "I 5p": {"electrons_per_atom": 5.4, "centre_eV": -2.82, "lower_mark_eV": -4.2, "upper_mark_eV": -1.5}}, "shares_within_0.3_eV_of_the_valence_band_top_percent": {"Ti 3d": 79, "I 5p": 19, "the rest": 2}, "shares_within_0.3_eV_of_the_conduction_band_bottom_percent": {"Ti 3d": 85, "I 5p": 13, "the rest": 2}, "shares_of_the_highest_filled_state_percent": {"Ti 3d": 75, "I 5p": 24, "the rest": 1}, "shares_of_the_lowest_empty_state_percent": {"Ti 3d": 88, "I 5p": 9, "the rest": 3}, "other_spins_edge_below_the_valence_band_top_eV": 1.22, "other_spins_edge_above_the_conduction_band_bottom_eV": 0.96, "top_and_bottom_have_opposite_spins": false}, "structure": {"cell": {"a": 7.307, "b": 12.577, "c": 6.946, "beta": 90.35}, "sites": [["Na", "2a", 0, 0, 0], ["Ti", "2b", 0, 0.3359, 0.5], ["Ti", "2b", 0, 0.6639, 0.5], ["I", "4c", 0.1429, 0.4959, 0.7432], ["I", "4c", 0.1713, 0.1789, 0.7345], ["I", "4c", 0.1809, 0.8271, 0.7328]], "relaxed_in": "r²SCAN+U+rVV10 (U = 1.4 eV on Ti)", "starting_structure": "a calculated one from the Alexandria database"}, "ground_state": {"method": "r²SCAN+U+rVV10", "program": "our DFT code", "energy_above_hull_meV_per_atom": 33, "magnetic_order": "ferromagnetic", "kind_of_order_is_decided_in_this_method": false}, "notes_on_the_results": {"notes": ["The remaining notes are on the crystal's structure and ground state.", "The crystal's relaxation began in space group P-31m with 9 atoms in the primitive cell, and didn't keep that symmetry.", "The magnetic order is undecided, since the lowest states are too close to rank with confidence.", "The electrons with a U may settle in several states, and this is the lowest that a search found in this cell."]}, "run_times": {"this_property": ["Our DFT code, r²SCAN+U+rVV10 single point with density of states (9 atoms, 5×5×5 k-mesh, 648-point k-mesh for the density of states, spin-polarised): 4.5 min on 16 vCPUs (Intel Xeon)."]}}